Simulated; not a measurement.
{"formula": "Sb2SiTe4", "space_group": "R-3m", "property": "relaxed structure and formation energy", "method": {"name": "r²SCAN+rVV10", "program": "dft", "known_error": "On layered crystals in our tests, it missed measured formation enthalpies by 0.08 eV per atom and volumes by 1.9% on average. Its competing phases and elements may have used one too. Put on one zero, their energies agreed within 0.13 meV per atom in nine of ten, but about one magnetic run in fifty ended in another state."}, "notes": ["A learned potential took the relaxation's first steps, and DFT finished it. No distortion of lower symmetry was looked for, except any that an order of spins or orbitals brings, so the crystal may be unstable against one.", "The hull is built from a list of measured and predicted phases of these elements, in the same method. Most of those were relaxed by a learned potential and then loosely by DFT, which in a few left the potential's cell as it was.", "A label such as Te1 counts that element's sites, in the structure's order.", "The formation energy is relative to rhombohedral Sb, diamond Si and trigonal Te.", "Our list of phases has no other structure of this formula, so none was compared.", "Without spin–orbit coupling, a narrow gap in r²SCAN+rVV10 of a compound of Sb, Te, Hg or Tl can be too wide as well as too narrow.", "With spin–orbit coupling a gap in r²SCAN+rVV10 is usually too narrow, so it needn't be nearer the real one than the gap without."], "caution": "Some of these results are doubtful; see the notes after them.", "values": {"formation_energy_eV_per_atom": -0.019, "energy_above_hull_meV_per_atom": 110, "cohesive_energy_eV_per_atom": 2.94, "band_gap_eV": 0.2, "gap_is_direct": false, "least_direct_gap_eV": 0.21, "density_g_per_cm3": 6.12, "volume_Å3_per_atom": 30.31, "magnetic_order": "none", "formation_energy_with_spin_orbit_eV_per_atom": -0.011, "band_gap_with_spin_orbit_eV": 0.0, "states_at_fermi_level_with_spin_orbit_per_eV_per_atom": 0.003, "dimensions_of_bonding": 2, "is_polar": false, "nearest_neighbours_Å": {"Si–Te": 2.91, "Sb–Te": 2.99}, "neighbours": {"Sb": "6 Te (3 at 2.99 and 3 at 3.18 Å) [SbTe₆ octahedron, angles 83 to 93°]", "Si": "6 Te at 2.91 Å [SiTe₆ octahedron]", "Te1": "3 Sb at 2.99 Å", "Te2": "3 Si at 2.91 Å and 3 Sb at 3.18 Å"}, "lowest_mixture_of_other_formulas": [{"formula": "SbSiTe3", "space_group": "R-3", "share_of_atoms": 0.714, "formation_energy_eV_per_atom": -0.138, "structure_is_from": "OQMD"}, {"formula": "Sb8Te9", "space_group": "R-3m", "share_of_atoms": 0.27, "formation_energy_eV_per_atom": -0.115}, {"formula": "Sb", "share_of_atoms": 0.016}], "energy_above_that_mixture_meV_per_atom": 110}, "structure": {"cell": {"a": 4.22, "c": 41.272}, "sites": [["Sb", "6c", 0, 0, 0.4215], ["Si", "3a", 0, 0, 0], ["Te", "6c", 0, 0, 0.13], ["Te", "6c", 0, 0, 0.2947]], "relaxed_in": "r²SCAN+rVV10", "before_relaxation": {"source": "a calculated one from the Alexandria database", "space_group": "R-3m", "cell": {"a": 4.258, "c": 41.991}, "sites": [["Sb", "6c", 0, 0, 0.4205], ["Si", "3a", 0, 0, 0], ["Te", "6c", 0, 0, 0.1287], ["Te", "6c", 0, 0, 0.2952]]}}, "notes_on_the_results": {"notes": ["The values with spin–orbit coupling rest on a further run, with no atom moved. All the others leave it out. The states at the Fermi level that it has with the coupling are averaged over about 0.1 eV, and the mesh of k-points doesn't resolve so few.", "With a gap as narrow as this crystal's, r²SCAN+rVV10 can put the wrong valley lowest, as it does in Ge.", "Through its 6 Te, Sb shares edges with 6 Sb and 3 Si, and corners with 3 Si. Through its 6 Te, Si shares edges with 6 Sb and 6 Si, and corners with 6 Sb.", "The strongest bonds, judged by their lengths, form layers, and the shortest contact between those is Te–Te at 3.89 Å.", "The relaxed crystal is itself among the listed phases, one built by analogy with a form of SnSb₂Te₄.", "No moments survive from a start with parallel spins.", "The band gap is indirect, from the zone-boundary point k = (0, 0, 1.5) to a point near k = (0, 0.06, 0.36). At their nearest, the two edges' k-points lie 0.20 Å⁻¹ apart. The least direct gap lies at the zone-boundary point k = (0, 0, 1.5). Here k is in the reciprocal axes of the conventional cell.", "With spin–orbit coupling any gap is at most 0.03 eV."]}, "run_times": {"relaxation_and_ground_state": ["The learned potential PET-MAD, first guess at the structure, which DFT may not use (7 atoms): 11 s on 4 vCPUs (Intel Xeon).", "r²SCAN+rVV10 single point, 2 runs (7 atoms): 13 s (100 k-points) and 16 s (49 k-points, spin-polarised) on 4 vCPUs (Intel Xeon).", "r²SCAN+rVV10 relaxation (7 atoms, 100 k-points, 6 steps): 18 s on 4 vCPUs (Intel Xeon).", "r²SCAN+rVV10 relaxation (7 atoms, 196 k-points, 7 steps): 8 s on 16 vCPUs (AMD EPYC).", "r²SCAN+rVV10 single point with band energies (7 atoms, 121 k-points, bands at 90 k-points): 5 s on 16 vCPUs (AMD EPYC).", "r²SCAN+rVV10 single point with band energies, 3 runs (7 atoms, 121 k-points): from 8 s (bands at 29 k-points) to 14 s (bands at 61 k-points) on 4 vCPUs (AMD EPYC), summing to 30 s.", "r²SCAN+rVV10+SOC single point with band energies, 2 runs (7 atoms, 100 k-points): 6 s (bands at 10 k-points) and 24 s (with a search for the band edges over many further k-points) on 16 vCPUs (AMD EPYC).", "r²SCAN+rVV10+SOC single point with density of states (7 atoms, 98 k-points, 784-point k-mesh for the density of states): 46 s on 16 vCPUs (AMD EPYC).", "Together these used 30 vCPU-minutes."]}}